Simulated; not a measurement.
{"material": "amorphous SiO₂/largely crystalline HfO₂ with an oxide layer of Ge", "family": "dipole layers between amorphous silica and largely crystalline hafnia", "design": {"dopant": "Ge", "codopant": null, "share": 50}, "added_cations_1e14_per_cm2": {"Ge": 7.26}, "method": "Learned potentials made this structure. NEP89 quenched the two films, and PET-MAD relaxed them, and then, with every mass set to 25 u, melted the middle of the stack at 5000 K, held it at 3200 K for 4.5 ps, cooled it to 1400 K in 9 ps and then to 100 K, and relaxed it. r²SCAN at 500 eV (PAW, Γ point, dipole correction) then relaxed it for up to 12 steps, towards 0.12 eV/Å. Atoms tagged 0 stayed where the potentials put them, and those tagged 2 moved as one body. The undoped stacks' and crystalline oxides' values were calculated beforehand in the DFT code, with the same PAW files. A threshold shift is the vacuum step of a blank, which is the same stack with a layer of HfO₂, less this stack's.", "check_against_measurements": "This method missed its check: for six elements, differences between mean shifts were 0.32 V off, where 0.25 was allowed and predicting no change gives 0.44. That supports a large change's direction, and not its size. The other quantities are unchecked. No measured shift was compared for Ge.", "limits": "There is no silicon channel, gate metal or fixed charge, and the layer was put at the interface by hand. The potentials have no explicit long-range electrostatics. PET-MAD's energies favour large dipoles more than r²SCAN's do, so it probably exaggerates differences between layers. The slab's free faces can set its gap. The melt's height is fixed by an assumed volume for each oxide, which the added thickness mostly repeats.", "note": "This is one small glass. Its step scatters from glass to glass by 0.6 to 1.2 V, depending on the layer, so only the mean of many is a prediction. A state's shares are as the DFT code divides it among the atoms, and another division would give other shares.", "zero_of_the_shifts": "The blank only adds HfO₂ to HfO₂, which should shift nothing, yet its vacuum step lies 0.26 ± 0.05 V from that of the stack with no layer, for an unknown cause. So the zero of these shifts is unsure by about that much, and those from the blank were mostly more negative than the measured ones.", "threshold_shift_of_all_cells_V": {"mean": 0.011, "standard_error": 0.078, "cells": 122, "mean_from_the_stack_with_no_layer": 0.277}, "r2SCAN": {"vacuum_step_hafnia_less_silica_eV": -2.525, "slab_gap_eV": 3.715, "highest_filled_state_shares": {"O": 0.95, "Si": 0.01, "Hf": 0.01, "Ge": 0.02}, "lowest_empty_state_shares": {"O": 0.57, "Si": 0.0, "Hf": 0.19, "Ge": 0.23}, "threshold_shift_V": 1.641, "largest_force_left_eV_per_angstrom": 0.118, "dopants": {"Ge": {"effective_coordination_number": 4.0, "oxygen_bond_angstrom": 1.773, "share_of_its_oxygens_on_Si": 0.04, "share_of_its_oxygens_on_Hf": 0.81}}, "Si_O_Si_bridges": 47, "oxygens_on_one_Si": 2, "O_O_bonds": 0}, "structure_from_the_learned_potentials": {"cell_angstrom": [10.5, 10.5, 29.0], "elements": "O Si O O O O Si O O O Si O O Si O O Si Si Si O O Si O O O Si Si O Si O O O Si O O Si Si O O Si O Si O Si O O O O Si Si O O Si O O Si O O Si O O O O O O O Si O O O Si O O O Hf O O O O O Hf O O Hf O O Hf O O O Hf O O O Hf O O O Hf O Hf O O O O O O O O O O O Hf O O Hf Hf Hf O O Hf O O Hf Hf Hf Hf Hf Hf Hf O O O Hf Hf Hf O O O O O O Hf O Ge O Ge O O Ge O O Ge O O O O O O O O Ge O Ge Ge O Ge O", "tags": "010010001011001101110100101100110100100110001000000100100001011101101111112212221112112212212112212111222112122222112122222121222111111121111212111111111111111111111111", "positions_angstrom": [[7.891, 5.193, 6.261], [9.384, 1.748, 10.298], [6.822, 0.282, 7.99], [1.609, 0.13, 7.941], [1.842, 1.585, 10.222], [0.536, 1.276, 5.819], [8.693, 3.921, 6.925], [8.406, 7.182, 7.962], [3.086, 9.069, 11.639], [0.491, 7.145, 7.854], [8.922, 4.595, 10.048], [7.847, 1.722, 9.799], [2.058, 3.404, 5.311], [9.74, 7.282, 8.901], [9.68, 6.065, 10.039], [7.068, 8.865, 9.824], [4.563, 2.6, 8.199], [2.009, 7.886, 11.335], [3.403, 5.213, 11.416], [7.406, 4.65, 10.615], [5.439, 8.671, 7.694], [9.836, 9.333, 11.181], [3.94, 5.146, 5.172], [1.858, 6.798, 5.581], [3.426, 5.381, 9.792], [4.308, 0.776, 5.871], [6.597, 5.36, 11.825], [0.603, 8.528, 11.84], [6.03, 9.64, 8.844], [7.02, 7.79, 5.788], [5.697, 9.056, 11.999], [3.826, 1.723, 12.099], [7.302, 1.797, 8.257], [9.792, 8.714, 9.667], [4.41, 7.724, 5.426], [0.564, 7.515, 6.258], [7.088, 8.453, 11.403], [9.622, 7.086, 5.63], [4.414, 2.258, 5.122], [3.071, 2.416, 10.899], [9.829, 0.48, 11.235], [1.221, 1.483, 8.743], [6.127, 2.892, 8.297], [3.434, 6.524, 5.908], [1.423, 5.581, 15.073], [3.928, 3.719, 7.245], [5.436, 10.142, 5.513], [4.317, 1.161, 7.462], [8.194, 6.815, 6.382], [3.628, 3.622, 5.656], [8.135, 2.38, 6.973], [2.549, 6.49, 12.039], [0.884, 2.815, 6.24], [3.536, 6.479, 7.518], [10.129, 1.464, 8.898], [1.424, 10.497, 6.319], [8.848, 4.271, 8.485], [2.868, 0.084, 5.583], [5.616, 8.594, 6.077], [1.609, 8.364, 15.127], [0.703, 9.109, 6.0], [7.022, 6.896, 11.702], [2.545, 3.834, 11.536], [4.839, 10.208, 9.806], [10.112, 3.799, 6.152], [4.05, 2.689, 9.679], [3.402, 6.826, 9.11], [1.507, 2.741, 7.756], [2.066, 7.598, 9.719], [8.49, 8.961, 12.015], [4.497, 9.044, 10.899], [4.554, 7.678, 9.942], [6.548, 8.476, 19.496], [4.492, 9.398, 15.448], [10.047, 0.592, 22.349], [8.299, 9.976, 22.062], [3.661, 4.212, 13.918], [6.547, 9.654, 23.873], [8.298, 7.252, 21.87], [8.294, 2.003, 21.862], [3.261, 2.186, 13.961], [7.264, 4.789, 13.181], [2.504, 0.268, 13.721], [4.796, 8.506, 23.451], [10.142, 6.016, 20.197], [4.135, 8.67, 17.848], [1.295, 8.508, 23.454], [1.295, 4.73, 22.064], [1.538, 1.437, 18.149], [4.796, 9.977, 22.059], [8.296, 3.254, 23.448], [6.598, 0.897, 20.252], [8.297, 4.727, 22.062], [9.668, 8.44, 19.503], [0.484, 7.021, 15.911], [3.047, 1.961, 23.818], [3.051, 7.212, 23.827], [1.02, 9.099, 18.107], [6.546, 5.841, 22.353], [3.047, 0.99, 20.112], [1.152, 7.516, 19.682], [1.663, 2.564, 15.146], [4.794, 4.729, 22.063], [6.543, 7.213, 23.821], [6.545, 1.962, 23.816], [2.984, 6.192, 20.1], [2.384, 0.179, 16.418], [4.792, 7.254, 21.867], [2.849, 8.725, 19.916], [4.794, 2.003, 21.862], [10.042, 1.96, 23.821], [1.296, 9.978, 22.061], [3.046, 0.592, 22.347], [1.293, 7.256, 21.872], [4.79, 6.37, 18.052], [8.41, 1.653, 19.708], [8.298, 8.506, 23.453], [3.466, 4.854, 18.559], [3.045, 9.654, 23.874], [1.292, 2.005, 21.864], [4.795, 3.254, 23.448], [10.048, 9.652, 23.877], [10.043, 7.21, 23.83], [2.777, 10.172, 18.374], [10.046, 5.844, 22.356], [1.064, 2.287, 19.873], [1.294, 3.256, 23.45], [6.548, 0.59, 22.346], [3.045, 5.844, 22.355], [8.38, 1.721, 16.527], [10.201, 0.796, 20.267], [4.694, 3.573, 19.298], [4.631, 0.761, 17.876], [10.195, 4.709, 18.462], [7.985, 7.181, 19.804], [4.91, 1.731, 19.654], [6.545, 4.402, 23.876], [6.784, 5.431, 15.95], [8.476, 6.057, 18.084], [9.761, 3.278, 19.832], [9.284, 8.204, 16.689], [10.045, 4.401, 23.878], [4.757, 7.607, 19.717], [3.044, 4.402, 23.878], [4.864, 7.601, 16.608], [8.303, 3.084, 15.078], [2.696, 9.706, 15.0], [8.692, 0.234, 18.225], [7.629, 2.587, 18.168], [9.75, 9.387, 17.962], [4.995, 5.174, 11.808], [9.093, 6.099, 15.293], [5.22, 0.43, 16.157], [10.256, 3.149, 17.136], [6.41, 6.058, 20.305], [6.926, 0.459, 16.1], [3.305, 4.383, 16.713], [4.692, 1.733, 15.184], [10.109, 0.652, 16.176], [6.59, 7.989, 16.523], [4.006, 6.77, 15.345], [7.865, 6.774, 16.536], [0.918, 6.405, 17.845], [0.928, 1.784, 16.469], [3.134, 5.206, 15.192], [9.662, 3.303, 10.788], [7.844, 4.69, 14.784], [1.6, 4.071, 19.072]]}, "structure_after_r2SCAN": {"cell_angstrom": [10.5, 10.5, 29.0], "elements": "O Si O O O O Si O O O Si O O Si O O Si Si Si O O Si O O O Si Si O Si O O O Si O O Si Si O O Si O Si O Si O O O O Si Si O O Si O O Si O O Si O O O O O O O Si O O O Si O O O Hf O O O O O Hf O O Hf O O Hf O O O Hf O O O Hf O O O Hf O Hf O O O O O O O O O O O Hf O O Hf Hf Hf O O Hf O O Hf Hf Hf Hf Hf Hf Hf O O O Hf Hf Hf O O O O O O Hf O Ge O Ge O O Ge O O Ge O O O O O O O O Ge O Ge Ge O Ge O", "tags": "010010001011001101110100101100110100100110001000000100100001011101101111112212221112112212212112212111222112122222112122222121222111111121111212111111111111111111111111", "positions_angstrom": [[7.891, 5.193, 6.261], [9.384, 1.74, 10.288], [6.822, 0.282, 7.99], [1.609, 0.13, 7.941], [1.793, 1.627, 10.23], [0.536, 1.276, 5.819], [8.693, 3.921, 6.925], [8.406, 7.182, 7.962], [3.052, 9.094, 11.576], [0.491, 7.145, 7.854], [8.922, 4.595, 10.05], [7.845, 1.728, 9.8], [2.058, 3.404, 5.311], [9.74, 7.282, 8.901], [9.676, 6.068, 10.041], [7.042, 8.829, 9.843], [4.563, 2.6, 8.199], [2.009, 7.873, 11.316], [3.443, 5.222, 11.396], [7.422, 4.661, 10.675], [5.439, 8.671, 7.694], [9.823, 9.316, 11.177], [3.94, 5.146, 5.172], [1.858, 6.798, 5.581], [3.54, 5.372, 9.785], [4.308, 0.776, 5.871], [6.602, 5.322, 11.907], [0.588, 8.488, 11.817], [6.03, 9.64, 8.844], [7.02, 7.79, 5.788], [5.672, 9.032, 12.008], [3.481, 1.565, 12.254], [7.302, 1.797, 8.257], [9.776, 8.718, 9.659], [4.41, 7.724, 5.426], [0.564, 7.515, 6.258], [7.066, 8.419, 11.426], [9.622, 7.086, 5.63], [4.414, 2.258, 5.122], [3.044, 2.38, 10.956], [9.819, 0.465, 11.232], [1.221, 1.483, 8.743], [6.127, 2.892, 8.297], [3.434, 6.524, 5.908], [0.908, 5.112, 15.418], [3.928, 3.719, 7.245], [5.436, 10.142, 5.513], [4.317, 1.161, 7.462], [8.194, 6.815, 6.382], [3.628, 3.622, 5.656], [8.135, 2.38, 6.973], [2.582, 6.492, 12.029], [0.884, 2.815, 6.24], [3.536, 6.479, 7.518], [10.123, 1.453, 8.888], [1.424, 10.497, 6.319], [8.848, 4.271, 8.485], [2.868, 0.084, 5.583], [5.616, 8.594, 6.077], [1.061, 7.888, 15.408], [0.703, 9.109, 6.0], [7.003, 6.871, 11.827], [2.617, 3.848, 11.541], [4.852, 10.22, 9.812], [10.112, 3.799, 6.152], [4.071, 2.581, 9.729], [3.424, 6.817, 9.102], [1.507, 2.741, 7.756], [2.065, 7.537, 9.713], [8.478, 8.941, 12.012], [4.488, 9.051, 10.887], [4.554, 7.688, 9.94], [5.833, 7.955, 19.971], [3.954, 8.883, 15.829], [9.348, 0.06, 22.694], [7.6, 9.444, 22.407], [3.198, 3.723, 14.265], [5.848, 9.122, 24.218], [7.599, 6.72, 22.215], [7.596, 1.471, 22.207], [2.801, 1.7, 14.145], [7.245, 4.665, 13.255], [2.172, -0.268, 13.952], [4.097, 7.975, 23.796], [9.456, 5.493, 20.548], [3.456, 8.156, 18.208], [0.596, 7.976, 23.799], [0.596, 4.198, 22.409], [0.859, 0.946, 18.411], [4.097, 9.445, 22.404], [7.597, 2.722, 23.793], [5.921, 0.431, 20.577], [7.598, 4.196, 22.407], [8.96, 7.909, 19.871], [-0.027, 6.54, 16.259], [2.348, 1.429, 24.163], [2.352, 6.68, 24.172], [0.342, 8.586, 18.456], [5.847, 5.309, 22.698], [2.332, 0.46, 20.435], [0.483, 6.989, 20.044], [1.201, 2.053, 15.374], [4.095, 4.197, 22.408], [5.844, 6.681, 24.166], [5.846, 1.43, 24.161], [2.304, 5.671, 20.472], [1.78, -0.359, 16.711], [4.093, 6.722, 22.212], [2.158, 8.216, 20.264], [4.095, 1.471, 22.207], [9.344, 1.428, 24.166], [0.597, 9.446, 22.406], [2.347, 0.06, 22.692], [0.594, 6.724, 22.217], [4.104, 5.859, 18.436], [7.745, 1.141, 19.987], [7.599, 7.974, 23.798], [2.79, 4.328, 18.917], [2.346, 9.122, 24.219], [0.594, 1.473, 22.209], [4.096, 2.722, 23.793], [9.349, 9.121, 24.222], [9.344, 6.679, 24.175], [2.099, 9.666, 18.654], [9.347, 5.312, 22.701], [0.412, 1.727, 20.191], [0.595, 2.724, 23.795], [5.849, 0.058, 22.691], [2.346, 5.312, 22.7], [7.786, 1.318, 16.728], [9.513, 0.263, 20.608], [4.023, 3.043, 19.65], [3.998, 0.257, 18.212], [9.544, 4.193, 18.798], [7.264, 6.624, 20.142], [4.201, 1.207, 20.007], [5.846, 3.87, 24.221], [6.248, 5.119, 15.993], [7.822, 5.528, 18.396], [9.118, 2.73, 20.131], [8.681, 7.705, 17.024], [9.346, 3.869, 24.223], [4.028, 7.104, 20.081], [2.345, 3.87, 24.223], [4.263, 7.11, 16.995], [7.654, 2.716, 15.307], [2.176, 9.21, 15.291], [8.13, -0.226, 18.469], [7.108, 2.137, 18.428], [9.074, 8.838, 18.353], [4.989, 5.132, 11.938], [8.644, 5.622, 15.664], [4.635, -0.052, 16.504], [9.719, 2.785, 17.36], [5.744, 5.479, 20.652], [6.342, 0.007, 16.423], [2.674, 3.861, 17.074], [4.109, 1.223, 15.496], [9.5, 0.347, 16.304], [5.993, 7.478, 17.092], [3.445, 6.258, 15.726], [7.308, 6.316, 16.841], [0.327, 5.887, 18.221], [0.34, 1.399, 16.698], [2.605, 4.678, 15.536], [9.665, 3.297, 10.78], [7.42, 4.362, 14.931], [0.947, 3.531, 19.462]]}, "run_times": ["melt and quench of 2 cells with the learned potential PET-MAD, 64 runs (168 atoms): 2,081 to 5,471 s each on 4 vCPUs (AMD EPYC, Intel Xeon).", "r²SCAN relaxation, 127 runs (168 atoms): 105 to 749 s each on 16 vCPUs (AMD EPYC, Intel Xeon).", "HSE06 single point, 4 runs (168 atoms): 431 to 1,491 s each on 16 vCPUs (AMD EPYC, Intel Xeon)."]}